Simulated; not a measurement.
{"material": "amorphous In₀.₆Si₀.₄O₁.₇ on GaN", "family": "amorphous insulators on GaN and silicon carbide", "design": {"channel": "GaN", "host": "In", "guest": "Si", "share": 0.4, "nitrogen": 0}, "what": "one cell of amorphous In₀.₆Si₀.₄O₁.₇", "formula": "In26O73Si17", "method": "Quenched from the melt with the learned potential PET-MAD, which also gave the vibrations, and relaxed with its cell in r²SCAN (our DFT code). The gap with vibrations is from one snapshot, so its difference from the gap at rest is noisy. A gap is at Γ. It passes over one filled level for every 20 anions, and up to as many empty ones that are spread over fewer than ten atoms. The optical permittivity is from r²SCAN in VASP.", "check_against_measurements": {"summary": "Barriers for holes were compared with 18 photoemission values from three groups, mostly of simple oxides on GaN. A change of insulator within one group's values was 0.63 eV off, against 1.03 eV for predicting no change, but among the metal oxides alone it was hardly better than predicting no change. Barriers for electrons failed the same check (1.6 eV off, no better than no change), and oxynitrides, the interface's own dipole and the other properties are unchecked.", "properties": {"barrier for holes": {"bar": "missed, with an error in a change of 0.63 eV, where 0.5 was allowed and predicting no change gives 1.03", "least_change_taken_as_resolved": "0.65 eV"}}, "failed": {"barrier for electrons": "an error in a change of 1.63 eV, against a bar of 0.50 and 1.60 for predicting no change"}}, "known_limit": "Against 12 measured cases on GaN and SiC, ten of this method's conduction edges were within about 0.8 eV, as often high as low. MgO's was about 3 eV too low, and that of an oxide of Al and Ti 1.5 eV too high. So a change in the barrier for electrons between insulators was no better than predicting none.", "caveats": ["By our own rule, a cell is partly crystallised if its cations' strongest Bragg peak is over half a perfect crystal's. Glassy ones have 0.15 to 0.4 of it, and some lie between.", "The hybrid's gaps of these glasses can miss those of real films by about 2 eV either way. Silica's is 9.9 eV against a measured 8.9 (Afanas'ev and Stesmans, 2000), and MgO's barriers on GaN are 2.3 eV for holes and 0.1 for electrons, against a measured 1.2 and 2.8 (Supardan and colleagues, 2019)."], "quench_ps": 13.8, "partly_crystallised": false, "density_g_cm3": 4.821, "optical_permittivity_zz": 3.266, "gap_ev": {"r2scan": 2.411, "hse06": 3.505, "dielectric_dependent_pbe0": 4.785, "dielectric_dependent_pbe0_with_vibrations": 4.685}, "cations": {"In": {"anions_around": 5.308, "median_bond_angstrom": 2.152}, "Si": {"anions_around": 4.0, "median_bond_angstrom": 1.629}}, "largest_force_left_ev_angstrom": 0.043, "structure_from_learned_potential": {"lattice_angstrom": [[11.717, 0.0, 0.0], [0.0, 11.717, 0.0], [0.0, 0.0, 11.717]], "sites_fractional": [["O", 0.4662, 0.5091, 0.9362], ["In", 0.5181, 0.7954, 0.2856], ["O", 0.4851, 0.093, 0.1285], ["O", 0.8659, 0.3539, 0.1408], ["In", 0.7553, 0.6315, 0.2385], ["O", 0.8504, 0.7816, 0.1749], ["Si", 0.8308, 0.6915, 0.4994], ["Si", 0.7041, 0.0448, 0.689], ["Si", 0.2987, 0.6683, 0.655], ["O", 0.3434, 0.3214, 0.5548], ["O", 0.9238, 0.9572, 0.0348], ["In", 0.722, 0.2518, 0.8613], ["O", 0.1698, 0.1563, 0.7138], ["Si", 0.5405, 0.1962, 0.0484], ["O", 0.7161, 0.9012, 0.0295], ["Si", 0.3452, 0.4463, 0.2472], ["In", 0.5269, 0.2917, 0.5311], ["In", 0.0958, 0.9728, 0.0775], ["O", 0.8953, 0.5718, 0.5318], ["Si", 0.6097, 0.8278, 0.9803], ["O", 0.9103, 0.5852, 0.2985], ["O", 0.6295, 0.9133, 0.3376], ["O", 0.5097, 0.9153, 0.9412], ["O", 0.8678, 0.7614, 0.9463], ["O", 0.8358, 0.4079, 0.6659], ["Si", 0.7454, 0.3153, 0.1976], ["O", 0.1376, 0.8839, 0.9036], ["O", 0.6445, 0.2699, 0.1135], ["Si", 0.9148, 0.4357, 0.5544], ["O", 0.1272, 0.2112, 0.5003], ["O", 0.707, 0.5643, 0.0832], ["Si", 0.7607, 0.4949, 0.7424], ["O", 0.2948, 0.0766, 0.5522], ["O", 0.4747, 0.3926, 0.2686], ["O", 0.2943, 0.4847, 0.3655], ["O", 0.291, 0.3992, 0.8095], ["O", 0.2376, 0.6969, 0.7797], ["In", 0.4831, 0.487, 0.7656], ["Si", 0.3506, 0.0707, 0.4251], ["O", 0.7307, 0.4272, 0.8611], ["O", 0.519, 0.3248, 0.7087], ["In", 0.1949, 0.385, 0.4688], ["In", 0.053, 0.1752, 0.3453], ["O", 0.3112, 0.7718, 0.9862], ["In", 0.922, 0.9512, 0.555], ["In", 0.3214, 0.1781, 0.1603], ["Si", 0.8072, 0.2244, 0.4261], ["O", 0.6848, 0.209, 0.4876], ["O", 0.2249, 0.5627, 0.6063], ["O", 0.2639, 0.0422, 0.0532], ["O", 0.7514, 0.9904, 0.5685], ["In", 0.78, 0.7894, 0.7785], ["O", 0.3676, 0.5489, 0.1504], ["O", 0.7237, 0.6642, 0.4135], ["In", 0.5903, 0.6377, 0.5468], ["In", 0.0136, 0.4653, 0.2173], ["O", 0.4245, 0.2746, 0.0321], ["O", 0.9725, 0.5583, 0.0512], ["O", 0.4949, 0.9017, 0.6008], ["O", 0.831, 0.6065, 0.7838], ["In", 0.917, 0.0409, 0.8637], ["In", 0.2402, 0.6952, 0.135], ["O", 0.1947, 0.5512, 0.9895], ["In", 0.5326, 0.5918, 0.0715], ["In", 0.4843, 0.9829, 0.7701], ["O", 0.0575, 0.1252, 0.1799], ["O", 0.0258, 0.4702, 0.8523], ["O", 0.8673, 0.348, 0.4577], ["O", 0.1163, 0.834, 0.1821], ["O", 0.8511, 0.181, 0.9548], ["O", 0.7809, 0.2181, 0.2891], ["Si", 0.2493, 0.8081, 0.8667], ["O", 0.0496, 0.4165, 0.5846], ["In", 0.3464, 0.2512, 0.7179], ["In", 0.3962, 0.9247, 0.0754], ["O", 0.2716, 0.118, 0.3221], ["O", 0.128, 0.6075, 0.2362], ["O", 0.3631, 0.8142, 0.2077], ["O", 0.9215, 0.7902, 0.4547], ["O", 0.9035, 0.1233, 0.4417], ["In", 0.9814, 0.2283, 0.0556], ["O", 0.9069, 0.9158, 0.7369], ["In", 0.321, 0.4205, 0.9949], ["In", 0.6031, 0.019, 0.4699], ["O", 0.3764, 0.932, 0.4144], ["In", 0.2186, 0.051, 0.8568], ["O", 0.4727, 0.1381, 0.4317], ["In", 0.8246, 0.5866, 0.9593], ["O", 0.5804, 0.1001, 0.6568], ["O", 0.2952, 0.7818, 0.5754], ["O", 0.5674, 0.6004, 0.2659], ["O", 0.7516, 0.737, 0.6062], ["Si", 0.5743, 0.4711, 0.3233], ["O", 0.696, 0.4228, 0.2755], ["O", 0.6415, 0.5332, 0.683], ["Si", 0.1619, 0.1073, 0.5844], ["O", 0.4333, 0.6286, 0.6683], ["O", 0.275, 0.351, 0.1738], ["O", 0.6423, 0.7304, 0.8892], ["O", 0.5932, 0.1596, 0.9278], ["Si", 0.0708, 0.49, 0.9808], ["O", 0.4754, 0.7359, 0.4525], ["O", 0.5672, 0.4669, 0.4613], ["In", 0.0049, 0.7353, 0.2744], ["O", 0.0861, 0.3698, 0.0507], ["O", 0.5583, 0.7653, 0.0971], ["In", 0.1437, 0.4753, 0.731], ["O", 0.0781, 0.3503, 0.3303], ["O", 0.6718, 0.9416, 0.7768], ["O", 0.0866, 0.9964, 0.5586], ["Si", 0.8423, 0.8479, 0.0519], ["O", 0.7936, 0.1363, 0.7421], ["O", 0.3785, 0.1198, 0.8239], ["Si", 0.4057, 0.8403, 0.517], ["O", 0.0689, 0.1066, 0.9369], ["O", 0.3222, 0.9027, 0.796]]}, "structure_after_r2scan": {"lattice_angstrom": [[11.979, -0.052, 0.015], [-0.052, 11.272, -0.18], [0.015, -0.18, 11.816]], "sites_fractional": [["O", 0.4616, 0.5141, 0.9373], ["In", 0.5041, 0.798, 0.2869], ["O", 0.4861, 0.0868, 0.1239], ["O", 0.8638, 0.3504, 0.1515], ["In", 0.7533, 0.6427, 0.2379], ["O", 0.8492, 0.7952, 0.1732], ["Si", 0.8349, 0.6903, 0.4945], ["Si", 0.7054, 0.043, 0.6893], ["Si", 0.3001, 0.6563, 0.6546], ["O", 0.3463, 0.3197, 0.5507], ["O", 0.9224, 0.9743, 0.0348], ["In", 0.72, 0.2508, 0.8658], ["O", 0.1711, 0.1553, 0.7106], ["Si", 0.5411, 0.194, 0.0472], ["O", 0.7146, 0.9095, 0.0294], ["Si", 0.3455, 0.4473, 0.2463], ["In", 0.5258, 0.2969, 0.5311], ["In", 0.097, 0.9743, 0.0689], ["O", 0.9034, 0.5727, 0.5292], ["Si", 0.6126, 0.8283, 0.9788], ["O", 0.9047, 0.5929, 0.2953], ["O", 0.6279, 0.9039, 0.3412], ["O", 0.5122, 0.9098, 0.9328], ["O", 0.8683, 0.7714, 0.946], ["O", 0.8314, 0.4054, 0.6605], ["Si", 0.7438, 0.3093, 0.2012], ["O", 0.1368, 0.8807, 0.8974], ["O", 0.648, 0.2642, 0.112], ["Si", 0.9162, 0.4329, 0.5552], ["O", 0.1338, 0.2107, 0.498], ["O", 0.7077, 0.5657, 0.0838], ["Si", 0.7621, 0.4974, 0.7391], ["O", 0.2932, 0.0694, 0.5494], ["O", 0.4719, 0.3907, 0.2669], ["O", 0.2978, 0.4902, 0.3646], ["O", 0.2763, 0.3909, 0.8193], ["O", 0.235, 0.6851, 0.7767], ["In", 0.5014, 0.4994, 0.773], ["Si", 0.3536, 0.0663, 0.4259], ["O", 0.7236, 0.4329, 0.856], ["O", 0.5158, 0.3307, 0.7072], ["In", 0.2008, 0.3946, 0.474], ["In", 0.0492, 0.1794, 0.35], ["O", 0.3057, 0.7678, 0.9834], ["In", 0.9203, 0.9564, 0.5521], ["In", 0.3275, 0.174, 0.1621], ["Si", 0.8038, 0.2195, 0.4243], ["O", 0.6844, 0.2081, 0.4874], ["O", 0.2274, 0.5428, 0.6077], ["O", 0.2657, 0.0416, 0.0473], ["O", 0.7514, 0.9876, 0.5682], ["In", 0.7866, 0.7907, 0.778], ["O", 0.3685, 0.5503, 0.1501], ["O", 0.7265, 0.6583, 0.4141], ["In", 0.5981, 0.6454, 0.5444], ["In", 0.012, 0.4675, 0.2252], ["O", 0.4316, 0.2795, 0.0374], ["O", 0.9686, 0.569, 0.0545], ["O", 0.4927, 0.8924, 0.6058], ["O", 0.8386, 0.6075, 0.784], ["In", 0.924, 0.0494, 0.8577], ["In", 0.2346, 0.6942, 0.1361], ["O", 0.1896, 0.5533, 0.9989], ["In", 0.5354, 0.5882, 0.0758], ["In", 0.4855, 0.984, 0.7711], ["O", 0.056, 0.1246, 0.185], ["O", 0.0242, 0.4664, 0.8618], ["O", 0.8676, 0.3466, 0.4533], ["O", 0.1126, 0.8362, 0.1731], ["O", 0.8569, 0.1935, 0.9482], ["O", 0.7742, 0.2071, 0.2893], ["Si", 0.2474, 0.8026, 0.8645], ["O", 0.0445, 0.4112, 0.5923], ["In", 0.3463, 0.2566, 0.7133], ["In", 0.3967, 0.9175, 0.0642], ["O", 0.2828, 0.1127, 0.321], ["O", 0.125, 0.6127, 0.2446], ["O", 0.3583, 0.8165, 0.2028], ["O", 0.9196, 0.7943, 0.4475], ["O", 0.9009, 0.1182, 0.4397], ["In", 0.9766, 0.2245, 0.0643], ["O", 0.9109, 0.9201, 0.7323], ["In", 0.3188, 0.4208, 0.9944], ["In", 0.6059, 0.0179, 0.4732], ["O", 0.3805, 0.9216, 0.4165], ["In", 0.2208, 0.0544, 0.8536], ["O", 0.4743, 0.1343, 0.4378], ["In", 0.8244, 0.5911, 0.9608], ["O", 0.5837, 0.0983, 0.6595], ["O", 0.2944, 0.7704, 0.5738], ["O", 0.5676, 0.6036, 0.2639], ["O", 0.7602, 0.7385, 0.6038], ["Si", 0.572, 0.4713, 0.3217], ["O", 0.6912, 0.4203, 0.2772], ["O", 0.6474, 0.5422, 0.6807], ["Si", 0.1637, 0.1038, 0.5809], ["O", 0.4324, 0.6257, 0.6703], ["O", 0.2736, 0.3487, 0.1723], ["O", 0.6511, 0.7229, 0.8919], ["O", 0.5907, 0.1555, 0.9251], ["Si", 0.0657, 0.4932, 0.9898], ["O", 0.4741, 0.7244, 0.4519], ["O", 0.5654, 0.4691, 0.4587], ["In", 0.0014, 0.7446, 0.2705], ["O", 0.0767, 0.3744, 0.0651], ["O", 0.5547, 0.7716, 0.0938], ["In", 0.1378, 0.4673, 0.7385], ["O", 0.079, 0.3593, 0.3419], ["O", 0.6752, 0.9377, 0.7755], ["O", 0.0847, 0.9918, 0.5535], ["Si", 0.8404, 0.862, 0.0522], ["O", 0.7932, 0.1402, 0.7413], ["O", 0.3778, 0.1242, 0.8196], ["Si", 0.4051, 0.8302, 0.5201], ["O", 0.0732, 0.1131, 0.9363], ["O", 0.3231, 0.8983, 0.7977]]}, "run_times": ["r²SCAN and HSE06 on the channel's crystal in our DFT code (4 atoms): 11 s on 16 vCPUs (Intel Xeon).", "melt, quench and vibrations of the glass with PET-MAD, 6 runs (116 atoms): 1,939 to 2,180 s each on 4 vCPUs (AMD EPYC).", "r²SCAN relaxation of the glass in our DFT code, 6 runs (116 atoms): 152 to 757 s each on 16 vCPUs (AMD EPYC, Intel Xeon).", "levels of the glass in our DFT code, once with HSE06 and twice with dielectric-dependent PBE0, 6 runs (116 atoms): 244 to 493 s each on 16 vCPUs (AMD EPYC, Intel Xeon).", "melt and quench of the insulator on the channel with PET-MAD, 10 runs (304 atoms): 893 to 2,188 s each on 16 vCPUs (AMD EPYC, Intel Xeon).", "r²SCAN relaxation of the stack in our DFT code, 10 runs (394 atoms): 337 to 1,380 s each on 16 vCPUs (AMD EPYC, Intel Xeon)."]}